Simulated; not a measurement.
{"material": "amorphous SiO₂/largely crystalline HfO₂ with an oxide layer of 50% Gd and 50% Yb", "family": "dipole layers between amorphous silica and largely crystalline hafnia", "design": {"dopant": "Gd", "codopant": "Yb", "share": 50}, "added_cations_1e14_per_cm2": {"Gd": 3.63, "Yb": 3.63}, "method": "Learned potentials made this structure. NEP89 quenched the two films, and PET-MAD relaxed them, and then, with every mass set to 25 u, melted the middle of the stack at 5000 K, held it at 3200 K for 4.5 ps, cooled it to 1400 K in 9 ps and then to 100 K, and relaxed it. r²SCAN in VASP at 420 eV (PAW, Γ point, dipole correction) then relaxed it for up to 12 steps, towards 0.12 eV/Å. Atoms tagged 0 stayed where the potentials put them, and those tagged 2 moved as one body. A threshold shift is the vacuum step of a blank, which is the same stack with a layer of HfO₂, less this stack's. The learned potential is poor for open 4f shells, so it melted Y in place of Gd, and only the DFT relaxation tells the two apart. There Gd is trivalent, with its 4f electrons held in the core, so their levels are left out of the gap. The learned potential is poor for open 4f shells, so it melted Lu in place of Yb, and only the DFT relaxation tells the two apart. There Yb is trivalent, with its 4f electrons held in the core, so their levels are left out of the gap. Our DFT code has no PAW file of Eu, Gd or Yb with 4f in the core, so VASP calculated these cells. The undoped ones are our DFT code's.", "check_against_measurements": "This method missed its check: for six elements, differences between mean shifts were 0.32 V off, where 0.25 was allowed and predicting no change gives 0.44. That supports a large change's direction, and not its size. The other quantities are unchecked. Measured with Gd alone, in other stacks: about −0.35 V from a cap of unknown dose, though +0.11 V without the gate's silicon overlayer (Caraveo-Frescas et al., Applied Physics Letters, 2012). No measured shift was compared for Yb.", "limits": "There is no silicon channel, gate metal or fixed charge, and the layer was put at the interface by hand. The potentials have no explicit long-range electrostatics. PET-MAD's energies favour large dipoles more than r²SCAN's do, so it probably exaggerates differences between layers. The slab's free faces can set its gap. The melt's height is fixed by an assumed volume for each oxide, which the added thickness mostly repeats.", "note": "This is one small glass. Its step scatters from glass to glass by 0.6 to 1.2 V, depending on the layer, so only the mean of many is a prediction. A state's shares are of its weight inside VASP's PAW spheres, and another division would give other shares.", "zero_of_the_shifts": "The blank only adds HfO₂ to HfO₂, which should shift nothing, yet its vacuum step lies 0.26 ± 0.05 V from that of the stack with no layer, for an unknown cause. So the zero of these shifts is unsure by about that much, and those from the blank were mostly more negative than the measured ones.", "threshold_shift_of_all_cells_V": {"mean": -0.424, "standard_error": 0.083, "cells": 128, "mean_from_the_stack_with_no_layer": -0.159}, "r2SCAN": {"vacuum_step_hafnia_less_silica_eV": -1.805, "slab_gap_eV": 4.494, "highest_filled_state_shares": {"Si": 0.01, "O": 0.92, "Hf": 0.0, "Yb": 0.07, "Gd": 0.01}, "lowest_empty_state_shares": {"Si": 0.0, "O": 0.15, "Hf": 0.83, "Yb": 0.01, "Gd": 0.02}, "threshold_shift_V": 0.325, "largest_force_left_eV_per_angstrom": 0.182, "dopants": {"Gd": {"effective_coordination_number": 5.03, "oxygen_bond_angstrom": 2.298, "share_of_its_oxygens_on_Si": 0.39, "share_of_its_oxygens_on_Hf": 0.56}, "Yb": {"effective_coordination_number": 5.08, "oxygen_bond_angstrom": 2.18, "share_of_its_oxygens_on_Si": 0.65, "share_of_its_oxygens_on_Hf": 0.45}}, "Si_O_Si_bridges": 41, "oxygens_on_one_Si": 14, "O_O_bonds": 0}, "structure_from_the_learned_potentials": {"cell_angstrom": [10.5, 10.5, 29.0], "elements": "Si O Si O O O O O O Si O O Si O O O Si O O O Si O O O Si O O O O O Si O Si Si Si Si Si Si O O O O O Si Si O O O Si O O Si O Si Si O O Si O Si O O O O Si O O O O O Si O O Hf O O O O O O O O Hf Hf O Hf O O Hf O O O O O O O O O Hf Hf Hf Hf Hf Hf Hf O Hf O O O O O Hf Hf Hf Hf O O O Hf O O O Hf O O O Hf O O O O O Hf Hf O O O O Hf O Hf O O O Yb Yb Gd Yb O O O O O Yb O O O Gd O Gd Gd O O", "tags": "00101001100001000111111100000101000011100011011011010110011001000110111021122122111211212121211222121211122111121121221122221122221212211212122111111111111111111111", "positions_angstrom": [[4.132, 8.754, 5.878], [2.688, 8.373, 5.176], [7.104, 10.137, 12.862], [7.721, 10.191, 6.239], [7.354, 8.603, 12.384], [3.812, 10.216, 6.486], [1.936, 1.716, 5.996], [3.747, 3.389, 10.157], [5.883, 10.477, 13.863], [5.612, 3.394, 6.59], [0.353, 2.418, 8.086], [10.269, 0.332, 6.592], [8.254, 7.881, 8.413], [10.263, 4.94, 11.801], [8.756, 3.938, 7.848], [3.432, 5.638, 8.296], [9.342, 2.672, 8.679], [4.238, 9.343, 15.323], [4.033, 5.893, 15.083], [4.502, 9.878, 11.237], [4.05, 8.319, 11.078], [9.431, 2.873, 10.276], [6.818, 0.579, 11.584], [1.503, 6.393, 9.997], [0.407, 1.832, 6.548], [3.043, 1.366, 8.265], [9.001, 9.326, 8.396], [4.945, 4.82, 6.166], [0.233, 7.231, 5.497], [2.332, 3.983, 15.174], [9.237, 6.753, 5.936], [3.509, 8.01, 9.601], [8.638, 3.799, 6.221], [2.546, 6.866, 8.921], [3.883, 5.871, 6.741], [1.753, 7.31, 6.023], [2.834, 5.168, 14.141], [9.71, 9.341, 13.91], [4.525, 1.91, 12.097], [9.83, 2.774, 5.72], [2.514, 5.866, 5.846], [5.71, 3.415, 8.194], [0.022, 8.424, 12.89], [4.318, 3.489, 11.695], [7.04, 8.724, 6.02], [8.24, 3.474, 12.539], [2.573, 6.568, 17.952], [8.46, 1.379, 8.201], [4.391, 2.452, 8.969], [8.55, 10.475, 13.558], [4.424, 7.41, 6.766], [7.001, 7.34, 11.392], [5.634, 8.903, 5.216], [6.978, 4.48, 12.69], [9.724, 3.448, 11.799], [9.16, 6.843, 7.559], [8.917, 5.226, 5.508], [5.264, 0.781, 11.151], [7.847, 7.442, 9.968], [3.354, 1.25, 6.697], [6.888, 8.104, 7.541], [0.15, 2.497, 12.758], [7.098, 3.296, 5.924], [4.581, 2.198, 6.185], [8.854, 0.055, 7.351], [5.312, 1.316, 9.641], [2.926, 8.072, 12.214], [1.863, 7.658, 7.643], [1.77, 6.273, 13.766], [7.412, 6.026, 12.287], [4.478, 0.362, 14.649], [8.114, 7.74, 5.273], [9.155, 1.413, 23.77], [6.632, 1.337, 18.522], [8.035, 4.916, 20.213], [6.346, 1.411, 23.82], [9.156, 4.915, 23.768], [5.913, 3.091, 19.505], [1.416, 3.162, 22.008], [3.912, 8.412, 23.771], [2.432, 10.203, 18.062], [10.452, 4.809, 19.233], [1.368, 8.362, 18.053], [10.45, 10.16, 23.397], [2.146, 3.113, 18.056], [3.824, 3.116, 19.4], [3.906, 1.418, 23.766], [7.417, 1.407, 16.575], [7.784, 1.412, 22.297], [0.055, 8.356, 19.788], [3.947, 6.661, 21.811], [10.382, 6.98, 17.63], [9.162, 8.414, 23.77], [9.692, 4.895, 15.948], [7.923, 6.617, 18.291], [3.903, 4.915, 23.772], [6.345, 4.911, 23.821], [3.941, 3.169, 21.811], [6.583, 4.793, 18.591], [5.2, 6.662, 23.397], [6.52, 8.276, 18.573], [2.535, 4.913, 22.295], [9.304, 3.223, 19.749], [9.431, 6.62, 19.622], [3.713, 6.645, 19.645], [6.666, 3.162, 22.007], [10.453, 6.662, 23.392], [10.471, 10.01, 17.844], [5.871, 10.062, 19.44], [10.432, 1.495, 19.527], [8.132, 3.249, 18.166], [9.192, 3.161, 21.813], [4.169, 7.666, 16.356], [1.256, 1.33, 18.072], [7.783, 4.912, 22.296], [3.867, 10.236, 19.53], [9.195, 10.161, 21.813], [1.097, 4.913, 23.818], [7.988, 1.309, 20.112], [9.297, 10.012, 19.658], [1.096, 1.411, 23.824], [6.352, 8.414, 23.822], [6.67, 10.161, 22.005], [5.196, 3.162, 23.395], [0.126, 1.841, 16.386], [2.752, 1.408, 20.132], [6.671, 6.664, 22.01], [5.203, 10.16, 23.395], [1.42, 10.163, 22.008], [3.946, 10.159, 21.814], [8.002, 8.373, 20.171], [9.196, 6.664, 21.81], [0.362, 10.301, 14.588], [2.539, 8.413, 22.297], [2.532, 1.413, 22.298], [7.949, 9.853, 18.074], [2.952, 4.874, 20.172], [1.422, 6.664, 22.003], [4.581, 4.438, 17.882], [10.446, 3.161, 23.397], [9.036, 8.597, 15.21], [7.788, 8.412, 22.298], [1.103, 8.411, 23.82], [2.738, 8.41, 20.109], [5.77, 4.179, 11.647], [9.086, 0.062, 16.336], [4.885, 3.887, 15.787], [8.223, 3.345, 15.786], [0.827, 6.647, 11.88], [5.678, 6.498, 19.424], [3.42, 4.281, 12.829], [6.82, 4.804, 16.582], [6.242, 7.697, 16.606], [2.093, 8.188, 16.098], [2.121, 8.896, 14.058], [4.58, 1.372, 18.362], [5.398, 7.387, 11.221], [4.61, 1.771, 15.414], [1.054, 4.967, 17.205], [6.524, 4.166, 14.22], [1.343, 1.924, 14.372], [8.453, 6.688, 16.208], [2.982, 0.422, 13.912], [4.407, 8.39, 18.253]]}, "structure_after_r2SCAN": {"cell_angstrom": [10.5, 10.5, 29.0], "elements": "Si O Si O O O O O O Si O O Si O O O Si O O O Si O O O Si O O O O O Si O Si Si Si Si Si Si O O O O O Si Si O O O Si O O Si O Si Si O O Si O Si O O O O Si O O O O O Si O O Hf O O O O O O O O Hf Hf O Hf O O Hf O O O O O O O O O Hf Hf Hf Hf Hf Hf Hf O Hf O O O O O Hf Hf Hf Hf O O O Hf O O O Hf O O O Hf O O O O O Hf Hf O O O O Hf O Hf O O O Yb Yb Gd Yb O O O O O Yb O O O Gd O Gd Gd O O", "tags": "00101001100001000111111100000101000011100011011011010110011001000110111021122122111211212121211222121211122111121121221122221122221212211212122111111111111111111111", "positions_angstrom": [[4.132, 8.754, 5.878], [2.688, 8.373, 5.176], [7.341, 9.981, 12.636], [7.721, 10.191, 6.239], [7.428, 8.394, 12.325], [3.812, 10.216, 6.486], [1.936, 1.716, 5.996], [3.801, 3.264, 10.114], [6.198, 10.457, 13.662], [5.612, 3.394, 6.59], [0.353, 2.418, 8.086], [10.269, 0.332, 6.592], [8.254, 7.881, 8.413], [10.448, 4.705, 11.874], [8.756, 3.938, 7.848], [3.432, 5.638, 8.296], [9.342, 2.672, 8.679], [4.705, 9.117, 15.11], [4.372, 5.655, 14.895], [4.689, 9.702, 11.196], [4.208, 8.159, 11.022], [9.446, 2.813, 10.28], [7.016, 0.36, 11.314], [1.469, 6.316, 9.912], [0.407, 1.832, 6.548], [3.043, 1.366, 8.265], [9.001, 9.326, 8.396], [4.945, 4.82, 6.166], [0.233, 7.231, 5.497], [2.715, 3.717, 15.013], [9.237, 6.753, 5.936], [3.537, 7.972, 9.586], [8.638, 3.799, 6.221], [2.546, 6.866, 8.921], [3.883, 5.871, 6.741], [1.753, 7.31, 6.023], [3.129, 4.976, 14.02], [9.952, 9.117, 13.629], [4.737, 1.747, 11.981], [9.83, 2.774, 5.72], [2.514, 5.866, 5.846], [5.71, 3.415, 8.194], [0.25, 8.186, 12.628], [4.517, 3.324, 11.569], [7.04, 8.724, 6.02], [8.41, 3.296, 12.628], [2.815, 6.041, 17.766], [8.46, 1.379, 8.201], [4.43, 2.364, 8.911], [8.837, 10.264, 13.231], [4.424, 7.41, 6.766], [7.101, 7.147, 11.325], [5.634, 8.903, 5.216], [7.092, 4.27, 12.555], [9.87, 3.234, 11.812], [9.16, 6.843, 7.559], [8.917, 5.226, 5.508], [5.433, 0.61, 10.999], [7.93, 7.34, 9.928], [3.354, 1.25, 6.697], [6.888, 8.104, 7.541], [0.277, 2.212, 12.691], [7.098, 3.296, 5.924], [4.581, 2.198, 6.185], [8.854, 0.055, 7.351], [5.353, 1.169, 9.497], [3.153, 7.806, 12.186], [1.863, 7.658, 7.643], [1.985, 6.043, 13.791], [7.53, 5.82, 12.194], [4.796, 0.154, 14.491], [8.114, 7.74, 5.273], [9.565, 0.852, 23.449], [7.041, 0.861, 18.21], [8.425, 4.392, 19.918], [6.756, 0.849, 23.499], [9.566, 4.354, 23.446], [6.3, 2.606, 19.181], [1.826, 2.6, 21.687], [4.321, 7.85, 23.45], [2.874, 9.677, 17.835], [10.798, 4.286, 18.934], [1.806, 7.851, 17.847], [10.86, 9.598, 23.076], [2.651, 2.6, 17.791], [4.235, 2.599, 19.176], [4.316, 0.856, 23.445], [7.811, 0.927, 16.282], [8.193, 0.851, 21.976], [0.456, 7.818, 19.52], [4.357, 6.1, 21.49], [10.748, 6.526, 17.309], [9.572, 7.852, 23.45], [9.967, 4.376, 15.605], [8.325, 6.092, 17.98], [4.313, 4.354, 23.45], [6.755, 4.35, 23.5], [4.351, 2.607, 21.49], [6.992, 4.333, 18.344], [5.61, 6.101, 23.076], [6.952, 7.775, 18.292], [2.945, 4.352, 21.974], [9.66, 2.691, 19.43], [9.824, 6.109, 19.32], [4.136, 6.029, 19.291], [7.076, 2.601, 21.686], [10.863, 6.101, 23.071], [10.935, 9.543, 17.638], [6.297, 9.538, 19.124], [10.832, 1.008, 19.279], [8.485, 2.73, 17.872], [9.602, 2.6, 21.492], [4.666, 7.412, 16.024], [1.753, 0.828, 17.921], [8.193, 4.351, 21.976], [4.312, 9.682, 19.258], [9.605, 9.599, 21.492], [1.506, 4.351, 23.497], [8.379, 0.79, 19.808], [9.724, 9.496, 19.372], [1.506, 0.85, 23.503], [6.762, 7.852, 23.501], [7.079, 9.6, 21.684], [5.605, 2.601, 23.074], [0.646, 1.419, 16.255], [3.131, 0.866, 19.83], [7.081, 6.102, 21.689], [5.613, 9.599, 23.074], [1.829, 9.601, 21.688], [4.356, 9.598, 21.493], [8.422, 7.833, 19.862], [9.606, 6.102, 21.49], [0.638, 10.022, 14.343], [2.948, 7.852, 21.976], [2.942, 0.851, 21.976], [8.401, 9.369, 17.806], [3.319, 4.318, 19.918], [1.832, 6.103, 21.682], [4.919, 4.182, 17.819], [10.856, 2.6, 23.076], [9.335, 8.334, 14.93], [8.198, 7.851, 21.977], [1.512, 7.849, 23.499], [3.173, 7.838, 19.8], [6.0, 3.943, 11.402], [9.564, -0.312, 16.158], [5.086, 3.624, 15.682], [8.395, 2.908, 15.294], [1.068, 6.383, 11.867], [6.129, 6.06, 19.177], [3.64, 4.181, 12.65], [7.093, 4.3, 16.352], [6.703, 7.297, 16.306], [2.584, 7.837, 15.916], [2.369, 8.634, 13.971], [4.996, 0.853, 18.137], [5.508, 7.17, 11.097], [4.879, 1.534, 15.309], [1.371, 4.457, 16.922], [6.491, 3.903, 14.003], [1.663, 1.667, 14.218], [8.908, 6.294, 15.887], [3.286, 0.134, 13.796], [4.828, 7.864, 17.958]]}, "run_times": ["melt and quench of 2 cells with the learned potential PET-MAD, 64 runs (164 atoms): 2,868 to 4,470 s each on 4 vCPUs (AMD EPYC, Intel Xeon).", "r²SCAN relaxation in VASP, 128 runs (164 atoms): 917 to 5,126 s each on 16 vCPUs (AMD EPYC, Intel Xeon).", "HSE06 single point in VASP, 4 runs (164 atoms): 1,371 to 2,022 s each on 16 vCPUs (AMD EPYC, Intel Xeon)."]}